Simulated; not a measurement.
{"property": "capture of carriers at a defect's level", "host": "β-Si₃N₄", "formula": "Si3N4", "space_group": "P6_3/m", "defect": "Al on a site of Si next to a vacancy of N", "symbol": "Al_Si–v_N", "level": "(+2/+1)", "lies_on": "site 1 of N's 2 kinds (3 Si at a mean 1.73 Å in the crystal)", "series": ["Capture at the levels of Al_Si–v_N in β-Si₃N₄", "Capture at the (+2/+1) level of Al_Si in β-Si₃N₄, alone and with a neighbouring defect", "Capture at the (+2/+1) level of v_N in β-Si₃N₄, alone and with a neighbouring defect"], "method": "Every value is calculated by DFT, and not measured, in our plane-wave PAW DFT code. Each is under its method's name: the screened hybrid HSE06; DD-r²SCAN, which is r²SCAN with a share of 1/ε∞ = 0.248 of unscreened exact exchange; the middle-range hybrid HISS; or plain r²SCAN, whose gap is too narrow. The cell has 168 sites, on r²SCAN's lattice, with one mean-value k-point and smooth cutoffs centred on 480 eV (HSE06 and HISS) and 510 eV (DD-r²SCAN and r²SCAN). Each charge's start came from a search of many sites, shapes and spins in r²SCAN and HSE06, on an earlier build. HSE06 relaxed those starts. To find two states that a downhill path joins, one charge's structure is then given the other charge and relaxed. Each method relaxed both states at those spins, and followed each along the line through the minima, with closed shells kept unpolarised. Lower electronic states were searched for at both minima's structures, and not at the other points. The points take a looser SCF tolerance than the default, which moved a test's energy by under 0.2 meV. Where the carrier leaves its orbital on the defect, the difference of the two curves is extended as a straight line. Levels have Kumagai and Oba's correction (Phys. Rev. B 89, 195205), and count from that method's own band edges. The ions beyond the cell are added, as a second vibration that a point charge displaces, to the relaxation energies, Huang–Rhys factors, light, barriers and cross-sections. Cross-sections follow Alkauskas, Yan and Van de Walle (Phys. Rev. B 90, 075202), on each method's anharmonic curves. All take HSE06's electron–phonon coupling with the bands within 26 meV of the edge, uncorrected for the cell's charge, and a point charge's Sommerfeld factor at HSE06's harmonic mean mass. That analysis is by our own code. There is no spin–orbit coupling, dispersion term, vibrational entropy or narrowing of the gap by vibrations.", "lab_check": {"result": "This kind missed most of the marks that were set before it was compared with measurements. Only its levels passed. The figures are HSE06's, mostly for Si, Ge and GaN, and no gate oxide or silicon nitride was checked.", "levels": "Passed in HSE06 and DD-r²SCAN, and missed in the other two. 55 of 57 were found, and missed by 0.13 eV on average (10% of the gap), and by up to 0.67. DD-r²SCAN's missed by 0.13, HISS's by 0.18 and r²SCAN's by 0.28. Differences within a host missed by 0.14 eV, which is 90% of their mean size, though those over 0.2 eV had the right sign in 93% of pairs. The only three in oxides (Ga₂O₃ and ZnO) were all about 0.4 eV too shallow (34 to 71% of their depth). HSE06's gaps of GaN and AlN are 8% too narrow, and the other hybrids' 5 to 16% too wide. Oxides' gaps may be further off.", "relaxation_energies": "Missed. 20 were too large by 0.17 eV on average (53% of the measured mean), as an offset and not a factor, and the other hybrids' were larger still. In GaN about 0.07 eV of that comes from how the measured ones are defined. Changes within a host were good to 28%, and those over 0.1 eV had the right sign in 96% of pairs. Ten phonon energies were 37% too low, largely as they leave out the ions beyond the cell.", "light": "Missed. All 16 energies were too low, by 0.45 eV on average (17%; DD-r²SCAN's missed by 12% and HISS's by 11%) and by up to 1.3 in ZnO, though changes over 0.2 eV within a host all had the right sign. Ten widths in GaN were within 11% on average, but their order was unreliable.", "cross_sections": "Missed badly. 30 of 44 got a value. The 16 that release under three times their relaxation energy were off by a median factor of 10, and by up to 10⁵. The other 14 were off by a median factor of about 6,000, and by up to 10¹⁰ or more, nearly all too low, as were all 7 at attractive centres.", "barriers": "Missed. The cross-sections' own had a value for only 11, which missed by 0.02 eV on average, or as much as their size. Of the 16 classical barriers on the curves, 8 were under 0.1 eV, and the rest were 0.12 to 2.3 eV. So a high barrier or a small cross-section here doesn't show that the real capture is slow."}, "known_error": "A random sample, of 69 levels of 25 defects, was repeated in HSE06 in a cell about twice as large, at one k-point. In gaps over 2 eV the levels moved by 0.3% of the gap on average, the relaxation energies by 1.5% of their mean and the barriers by 5% of theirs. In narrower gaps those were 1.3%, 7% and 27%, the last mostly in a few cases. Cross-sections typically moved under twofold, but at worst by over 10⁵ (in Ge). By the later, fuller set of those repeats, about one in nine distances between the minima, and one in seven Huang–Rhys factors, moved by 10% or more. Searching 26 crossings in all coordinates changed their barriers by about 20% of their mean, and lowered 5 by over 0.1 eV. In a small cell, VASP's HSE06 repeated 172 sums of the two relaxation energies to 0.3% of their mean in the wider gaps, and to 0.5% in the narrower. In one more it ended in another electronic state, and was 55% higher. A barrier that rests on an extended curve is rough. Searching 61 defects again, with three times the random moves, found a lower state at 7 of their 183 stable charges (4%).", "definitions": "Q is the mass-weighted distance along the straight line from the higher charge's minimum (x = 0) to the lower's (x = 1). A charge's relaxation energy is its energy at the other's structure above its own minimum. Its phonon energy is from the cell's curvature along Q about that minimum, and its Huang–Rhys factor counts the phonons in its relaxation. A barrier on the curves is the least classical energy at which the two states meet, with the carrier at its band's edge. Tunnelling or a crossing off the line can make a real activation energy far lower, and a repulsive centre's field adds to it. Marcus's is (released − λ)²/4λ, for the mean relaxation energy λ, where the two are within twofold. A capture is inverted if it releases more than the final charge's relaxation energy. Light's energies are vertical ones, between the level and that band's edge. They're given where they lie in the gap and both charges keep the carrier on the defect, and don't show that it glows. A width is at half height, for a Gaussian. It takes one vibration along the line for all those in the cell, and so is narrower than they would give wherever soft and stiff ones both take part. A cross-section is for direct capture by many phonons alone, into one final structure, and is the coefficient over √(3kT/m), with the density-of-states mass. It leaves out capture through excited or hydrogen-like states, other vibrations, Auger capture and light, so a real one can be far larger. The carrier is taken to be in its band, though many oxides trap holes by themselves. A host's atom between the sites, with an empty site beside it, has sometimes just swung aside by about 1 Å, with its bonds whole. A small v is a vacancy.", "notes_with_values_in_HSE06_unless_they_name_another_method": ["Some of these results are doubtful; see the notes after them."], "band_gap_eV": {"HSE06": 5.77, "DD-r²SCAN": 6.95, "HISS": 6.62, "r²SCAN": 4.99}, "level_above_valence_band_eV": {"HSE06": 1.43, "DD-r²SCAN": 1.94, "HISS": 2.0, "r²SCAN": 0.67}, "distance_between_the_minima_u½Å": {"HSE06": 4.22, "DD-r²SCAN": 3.92, "HISS": 3.86, "r²SCAN": 4.18}, "longest_move_of_an_atom_Å": {"HSE06": 0.48, "DD-r²SCAN": 0.46, "HISS": 0.52, "r²SCAN": 0.47}, "part_of_each_relaxation_energy_from_ions_beyond_the_cell_eV": 0.21, "states": [{"charge": 2, "net_spin_μB": 0, "structure_in_HSE06": "One Al lies 0.71 Å from a 4-fold site of Si, with 3 N at 1.76 Å. A 3-fold site of N is empty, 2.44 Å from the Al.", "relaxation_energy_eV": {"HSE06": 1.84, "DD-r²SCAN": 1.89, "HISS": 1.95, "r²SCAN": 1.6}, "phonon_energy_meV": {"HSE06": 27, "DD-r²SCAN": 29, "HISS": 30, "r²SCAN": 27}, "Huang_Rhys_factor": {"HSE06": 62.0, "DD-r²SCAN": 59.0, "HISS": 60.0, "r²SCAN": 54.0}}, {"charge": 1, "net_spin_μB": 1, "structure_in_HSE06": "One Al lies 0.32 Å from a 4-fold site of Si, with 3 N at 1.77 Å. A 3-fold site of N is empty, 2.05 Å from the Al.", "relaxation_energy_eV": {"HSE06": 2.23, "DD-r²SCAN": 2.2, "HISS": 2.19, "r²SCAN": 2.19}, "phonon_energy_meV": {"HSE06": 35, "DD-r²SCAN": 37, "HISS": 39, "r²SCAN": 34}, "Huang_Rhys_factor": {"HSE06": 59.0, "DD-r²SCAN": 55.0, "HISS": 53.0, "r²SCAN": 59.0}}], "electron_capture": {"reaction": "Al_Si–v_N(+2) + e⁻ → Al_Si–v_N(+1)", "centre": "attractive", "energy_released_eV": {"HSE06": 4.34, "DD-r²SCAN": 5.01, "HISS": 4.63, "r²SCAN": 4.32}, "barrier_rests_on_an_extended_curve_in": "HSE06, DD-r²SCAN, HISS and r²SCAN", "Marcus's_barrier_eV": {"HSE06": 0.65, "DD-r²SCAN": 1.08, "HISS": 0.79, "r²SCAN": 0.78}, "emitted_light_eV": {"HSE06": 2.11, "DD-r²SCAN": 2.82, "HISS": 2.44, "r²SCAN": 2.13}, "its_width_at_0_K_eV": {"HSE06": 0.62, "DD-r²SCAN": 0.66, "HISS": 0.64, "r²SCAN": 0.64}, "absorbed_light_that_frees_the_carrier_eV": {"DD-r²SCAN": 6.9, "HISS": 6.57}, "doubts_on_the_cross_section": "An attractive centre often captures much faster through its hydrogen-like states.", "direct_multiphonon_cross_section_at_300_K_cm²": {"HSE06": 2.7e-21, "DD-r²SCAN": "under 1e-24", "HISS": 4.9e-23, "r²SCAN": 3.8e-21}, "in_HSE06": {"coupling_eV_per_u½Å": 0.0031, "coupling_taken_at": "Al_Si–v_N(+1)", "Sommerfeld_factor_at_300_K": 29.0, "coefficient_at_300_K_cm³_per_s": 3.8e-14, "cross_section_cm²": {"150 K": 1.9e-22, "450 K": 2.9e-20}, "its_activation_energy_near_300_K_eV": 0.14}}, "hole_capture": {"reaction": "Al_Si–v_N(+1) + h⁺ → Al_Si–v_N(+2)", "centre": "repulsive", "energy_released_eV": {"HSE06": 1.43, "DD-r²SCAN": 1.94, "HISS": 2.0, "r²SCAN": 0.67}, "barrier_on_the_curves_eV": {"HSE06": 0.03, "DD-r²SCAN": 0.0, "HISS": 0.0}, "Marcus's_barrier_eV": {"HSE06": 0.05, "DD-r²SCAN": 0.0, "HISS": 0.0, "r²SCAN": 0.2}, "emitted_light_eV": {"HISS": 0.05}, "absorbed_light_that_frees_the_carrier_eV": {"HSE06": 3.65, "DD-r²SCAN": 4.13, "HISS": 4.19, "r²SCAN": 2.85}, "direct_multiphonon_cross_section_at_300_K_cm²": {"HSE06": 2.3e-21, "DD-r²SCAN": 5.9e-21, "HISS": 5.6e-21, "r²SCAN": 4e-24}, "its_range_among_the_hybrids_in_decades": 0.4, "in_HSE06": {"coupling_eV_per_u½Å": 0.0011, "coupling_taken_at": "Al_Si–v_N(+2)", "Sommerfeld_factor_at_300_K": 0.00019, "coefficient_at_300_K_cm³_per_s": 2.6e-14, "cross_section_cm²": {"150 K": 1.4e-22, "450 K": 8e-21}, "its_activation_energy_near_300_K_eV": 0.09}}, "agreement_between_methods": {"the_level_lies": {"in the gap's lower half": "HSE06, DD-r²SCAN, HISS and r²SCAN"}, "the_lower_barrier_on_the_curves_is": {"the hole's": "HSE06, DD-r²SCAN, HISS and r²SCAN"}, "the_electron's_capture_is": {"inverted": "HSE06, DD-r²SCAN, HISS and r²SCAN"}, "the_hole's_capture_is": {"not inverted": "HSE06 and r²SCAN", "inverted": "DD-r²SCAN and HISS"}, "range_of_λ_among_the_hybrids_as_percent_of_its_mean": 2}, "atoms_in_HSE06": {"orbital_that_takes_the_carrier": "By Löwdin's projections at x = 0.5 and one k-point, which can make like atoms differ, it has 25% on Si2 (mostly p), 25% on Si1 (mostly p), 10% on Al1 (mostly p), 6% on N4 (mostly p) and 5% on N5 (mostly p), and 3% on the half of the atoms that is furthest from the defect.", "bonds_and_near_distances_that_change_most_Å_from_+2_to_+1": ["Si1–Si2 4.202 → 3.373", "Si2–Al1 4.194 → 3.451", "Si1–Al1 4.227 → 3.497", "Si2–N5 1.651 → 1.691", "Si1–N8 1.658 → 1.690", "Si1–N9 1.658 → 1.689", "Si2–N7 1.660 → 1.691", "Si2–N6 1.660 → 1.691", "Si1–N4 1.658 → 1.687"], "shortest_distances_between_a_vacancy's_neighbours_Å": ["Si–Si 4.20 → 3.37 (3.00 in the perfect crystal)", "Si–Al 4.19 → 3.45 (3.00 in the perfect crystal)", "Si–Al 4.23 → 3.50 (3.00 in the perfect crystal)"], "columns": "atom | place at x = 0, in Å from the defect's middle | move to x = 1, in Å | moments at x = 0 and 1, in μB | Bader charges likewise", "nearest_atoms": ["Al1 | -0.97 0.74 0.00 | 0.33 -0.22 0.00 | 0.00 0.09 | 2.48 2.43", "N1 | -1.88 -0.78 0.00 | 0.04 -0.02 0.00 | 0.00 0.02 | -2.41 -2.41", "N2 | -0.43 1.35 1.56 | 0.02 -0.02 -0.01 | 0.00 0.01 | -2.42 -2.42", "N3 | -0.43 1.35 -1.56 | 0.02 -0.02 0.01 | 0.00 0.01 | -2.41 -2.42", "Si1 | 0.70 -3.14 0.00 | 0.06 0.45 0.00 | 0.00 0.23 | 3.09 2.75", "Si2 | 3.19 0.24 0.00 | -0.42 -0.22 0.00 | 0.00 0.24 | 3.08 2.72", "N4 | 2.36 -3.21 0.00 | 0.01 0.04 0.00 | 0.00 0.06 | -2.37 -2.38", "N5 | 2.43 1.71 0.00 | -0.06 -0.05 0.00 | 0.00 0.05 | -2.37 -2.38", "N6 | 3.48 -0.48 1.47 | -0.05 -0.03 -0.01 | 0.00 0.03 | -2.38 -2.38", "N7 | 3.48 -0.48 -1.47 | -0.05 -0.03 0.00 | 0.00 0.03 | -2.38 -2.38", "N8 | -0.05 -3.05 -1.47 | 0.01 0.07 0.01 | 0.00 0.03 | -2.38 -2.38", "N9 | -0.05 -3.05 1.47 | 0.01 0.07 -0.01 | 0.00 0.03 | -2.38 -2.38"]}, "curves_in_HSE06": {"columns": "x | Q in u½Å | the cell's energy in eV above its own minimum, of Al_Si–v_N(+2) | of Al_Si–v_N(+1). Brackets mark a point that the curve leaves out, as one charge's electrons are changing their state there or before it, and a dash one that wasn't obtained.", "points": ["-1.22 | -5.15 | 2.624 | –", "-0.92 | -3.88 | 1.423 | –", "-0.62 | -2.60 | 0.612 | –", "-0.30 | -1.25 | 0.139 | (2.275)", "0.00 | 0.00 | 0.000 | 2.021", "0.25 | 1.05 | 0.099 | 1.241", "0.50 | 2.11 | 0.401 | 0.594", "0.75 | 3.16 | 0.916 | 0.159", "1.00 | 4.22 | 1.635 | 0.000", "1.24 | 5.22 | (2.407) | 0.157", "1.46 | 6.17 | (2.852) | 0.592", "1.73 | 7.28 | – | (0.881)", "2.35 | 9.93 | – | (4.226)"]}, "host_crystal": {"primitive_cell_Å": ["0.0000 0.0000 -2.9061", "3.8027 -6.5865 0.0000", "-7.6055 0.0000 0.0000"], "supercell_matrix": [[0, 2, 1], [0, 1, -1], [-4, -1, 0]], "nearest_image_Å": 13.2, "means_over_directions_in_r²SCAN": {"optical_permittivity": 4.02, "static_permittivity": 7.75, "mean_longitudinal_optical_phonon_meV": 130}, "masses_of_one_band_and_valley_in_HSE06": {"electron": {"density_of_states": 0.71, "harmonic_mean": 0.47}, "hole": {"density_of_states": 1.0, "harmonic_mean": 0.96}}}, "notes_on_the_results": {"notes_with_values_in_HSE06_unless_they_name_another_method": ["At the other charge's structure Al_Si–v_N(+2) has a lower electronic state than the one whose values are given: by 0.06 eV in r²SCAN (net spin 0 μB).", "Al_Si–v_N(+1) is never the lowest charge (a negative U), by at least 0.47 eV: +2 and 0 are equal at 0.96 eV from the valence band's edge.", "In r²SCAN the curves leave out one or more points at or between the minima, from where the energy or slope breaks from their trend, so barriers beyond that are less sure."]}, "run_times": ["HSE06 relaxation and search for lower electronic states in our DFT code, 3 runs (167 atoms): 16 to 24 s each on one H100.", "HSE06 in our DFT code: both charges' relaxations, the points of both curves, and the searches for lower electronic states (167 atoms): 134 s on one H100.", "HSE06 relaxation of the perfect supercell, and band edges in the primitive cell, in our DFT code (168 atoms): 27 s on one H200.", "HSE06 electron–phonon couplings with the band edges in our DFT code (167 atoms): 98 s on one H100.", "DD-r²SCAN in our DFT code: both charges' relaxations, the points of both curves, and the searches for lower electronic states (167 atoms): 147 s on one H100.", "DD-r²SCAN relaxation of the perfect supercell, and band edges in the primitive cell, in our DFT code (168 atoms): 17 s on one H200.", "HISS in our DFT code: both charges' relaxations, the points of both curves, and the searches for lower electronic states (167 atoms): 170 s on one H100.", "HISS relaxation of the perfect supercell, and band edges in the primitive cell, in our DFT code (168 atoms): 37 s on one H200.", "r²SCAN in our DFT code: both charges' relaxations, the points of both curves, and the searches for lower electronic states (167 atoms): 436 s on 32 vCPUs (AMD EPYC 9755).", "r²SCAN relaxation of the perfect supercell, and band edges in the primitive cell, in our DFT code (168 atoms): 12 s on 32 vCPUs (AMD EPYC)."]}